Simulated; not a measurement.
{"formula": "Ba5PtAs2O", "space_group": "Cmc2_1", "property": "band gap under pressure", "method": {"name": "r²SCAN+rVV10, from cells of slightly less and more volume with the shape and atoms relaxed, at 0 K", "program": "dft", "known_error": "In our tests of r²SCAN on nine mostly stiff crystals without moments, the gap's dE/d ln V was on average 1.0 eV from the measured one and its dE/dP 7 meV per GPa, though a soft crystal's error per GPa can be many times that."}, "notes": ["The slopes leave out spin–orbit coupling, which can change them."], "caution": "Some of these results are doubtful; see the notes after them.", "structure": {"cell": {"a": 4.739, "b": 18.629, "c": 13.113}, "sites": [["Ba", "4a", 0, 0.0175, 0], ["Ba", "4a", 0, 0.1491, 0.2494], ["Ba", "4a", 0, 0.1649, 0.613], ["Ba", "4a", 0, 0.2158, 0.9266], ["Ba", "4a", 0, 0.4814, 0.2399], ["Pt", "4a", 0, 0.3128, 0.2735], ["As", "4a", 0, 0.3596, 0.569], ["As", "4a", 0, 0.3926, 0.9347], ["O", "4a", 0, 0.0278, 0.6741]], "relaxed_in": "r²SCAN+rVV10", "starting_structure": "a calculated one from the Alexandria database"}, "values": {"gap_slope_with_pressure_meV_per_GPa": null, "gap_slope_with_log_volume_eV": null, "least_direct_gap_slope_with_log_volume_eV": null, "hydrostatic_bulk_modulus_GPa": 28.8}, "ground_state": {"method": "r²SCAN+rVV10", "program": "dft", "energy_above_hull_meV_per_atom": 52, "band_gap_eV": 1.0, "band_gap_with_spin_orbit_eV": 0.91, "magnetic_order": "none"}, "notes_on_the_results": {"notes": ["With 2% less and more volume (steps of 0.02 in ln V), and the shape and atoms relaxed, the pressure changes by +0.56 and −0.60 GPa, which is a bulk modulus of 28.8 GPa. Each 1% of volume changes a by −0.07%, b by 0.43% and c by 0.64%.", "The r²SCAN+rVV10 gap changes by −19 meV when squeezed and by +10 meV when stretched. Those make no single slope. The squeezed side alone gives a dE/d ln V of 0.95 eV and the stretched side 0.52, and neither counts as a result.", "The least direct gap changes by −25 meV when squeezed and by +13 meV when stretched. Those make no single slope. The squeezed side alone gives a dE/d ln V of 1.23 eV and the stretched side 0.64, and neither counts as a result.", "The remaining notes are on the crystal's structure and ground state.", "In our tests on compounds of Rh, Ir, Pd, Pt or Au with oxygen or a halogen, so narrow a gap in r²SCAN+rVV10 was typically 45 to 65% narrower than HSE06's, which may itself be too wide."]}, "run_times": {"this_property": ["r²SCAN+rVV10 relaxation in a fixed cell, 8 runs (18 atoms, 80 k-points): from 41 s (3 steps) to 68 s (5 steps) on 16 vCPUs (AMD EPYC), summing to 7.3 min.", "r²SCAN+rVV10 single point with band energies, 3 runs (18 atoms, 20 k-points, bands at 25 k-points): 18 to 21 s each on 16 vCPUs (AMD EPYC), summing to 59 s.", "Together these used 2.2 vCPU-hours."]}}